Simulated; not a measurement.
{"fragment": "SiCH3", "formula": "SiCH3", "face": "PtSi(011)", "about": "Part of a network of reactions for the thermal atomic layer deposition of PtSi on itself. The slab was cut from the crystal at rev-vdW-DF2's lattice (a = 5.657, b = 3.626, c = 5.967 Å), and is 8.2 Å thick, with its lowest 50% of atoms held and Si outermost. In rev-vdW-DF2 it had the lowest surface energy of 37 endings of 9 low-index faces that aren't polar, each in its smallest cell, at chemical potentials midway between those of the film's equilibria with its two neighbouring solids. In rev-vdW-DF2's tests of this slab with Cl, CO and an adatom, a finer k-mesh than the energies' moved an energy of adsorption by up to 0.02 eV (1.4%), and more held layers by 0.11 eV (9.7%), where the percentages are of those energies' mean size.", "method": "Plane-wave PAW DFT. rev-vdW-DF2 made the structures and vibrations, from starts that learned potentials proposed, and r²SCAN+rVV10, optB88-vdW and RPBE are single points on those structures. optB88-vdW is close kin to rev-vdW-DF2, so their agreement shows little, and RPBE has no dispersion, so it binds large fragments too weakly. A star marks what is adsorbed. Each fragment is alone in its cell on a clean face, where a film that grows is crowded and rough. Energies are electronic, with no zero-point energy unless they say so. The slab is Pt48Si48, with its lowest 48 atoms held, in a cell of 1.58 nm² by 25 Å, with a dipole correction. Its k-mesh is 2×2 shifted for structures and 2×2 shifted for energies, which are extrapolated from a Gaussian smearing of 0.2 eV. Each energy had a search for lower electronic states. rev-vdW-DF2's also tested for a magnet, and the other methods have spin only where it found one. Free molecules and solids were relaxed in rev-vdW-DF2 too, in cells and meshes of their own, and each method has one cutoff for them and the slab. Atoms count as bonded within 1.22 times the sum of their covalent radii plus 0.1 Å, and hollows of different stacking aren't told apart. Wavenumbers are with the slab held still, so by the reduced mass the stretch of a bond to one of its atoms is too low, by up to about half where that atom is much the lighter.", "search": "The learned potential PET-MAD relaxed 40 starts, which were made by docking it at random sites. It then tried 16 changes to the lowest. Another learned potential relaxed 96 more starts. DFT relaxed 5 of the proposed structures.", "known_errors": ["Against 9 binding energies of H, O and small molecules on Ru, Rh and Ir, derived from measurements, the mean absolute error was 0.33 eV (29% of the mean size) in rev-vdW-DF2, 0.49 (43%) in r²SCAN+rVV10, 0.33 (29%) in optB88-vdW and 0.29 (25%) in RPBE. In rev-vdW-DF2, all of them were too strong. RPBE's error is mostly that of NH₃ and two alkanes, which it binds too weakly or not at all. In rev-vdW-DF2, 7 differences between them of over 0.2 eV (0.61 on average) were 25% off, and 100% had the right sign. So rev-vdW-DF2 missed our pass mark (0.2 eV and 25%, with differences under 50% off and 85% right in sign). Trends between faces are barely tested. No measured case had a halogen, a precursor or a large ligand, or was on Mo or a compound.", "A random 75 early fragments were searched again, about three times as hard and from another seed. In rev-vdW-DF2 that found a state over 0.1 eV lower (3% of a mean formation energy) in 6 of them, by at most 0.8 eV. The larger ones among them had had about 50 to 65 starts on PET-MAD, where later ones have 112."], "formation_energy_eV": {"reaction": "CH4(g) + SiH4(g) → SiCH3* + 2.5 H2(g)", "rev-vdW-DF2": -0.21, "r²SCAN+rVV10": -0.16, "optB88-vdW": -0.13, "RPBE": 0.36, "range": "0.57 eV, 265% of their mean size (0.08 eV without RPBE)", "signs": "differ, but only by RPBE's"}, "in_rev-vdW-DF2": {"bonded": "Si to 2 Pt and 1 Si", "bonds_to_the_slab_Å": {"Si5–Si(s)": [2.4], "Si5–Pt(s)": [2.41, 2.44]}, "own_bonds_Å": {"C1–H2": 1.1, "C1–H3": 1.1, "C1–H4": 1.1, "C1–Si5": 1.88}, "bader_charge_e": 0.7, "bader_charges_e": {"C1": -0.72, "H2": 0.04, "H3": 0.04, "H4": 0.03, "Si5": 1.32}, "work_function_eV": {"clean": 5.07, "with_it": 4.74}, "d_band_centre_of_the_bonded_atoms_when_clean_eV": -3.4, "largest_move_of_a_slab_atom_Å": 0.3, "wavenumbers_cm-1": "83 115 146 184 257 300 682 725 737 1209 1379 1390 2932 3019 3021", "poses_and_their_eV_above_it_on_the_structures_mesh": [["Si to 2 Pt and 1 Si", 0.0], ["Si to 3 Pt and 2 Si", 0.13], ["Si to 1 Pt and 2 Si", 0.16], ["Si to 1 Pt and 2 Si", 0.2]], "structure_Å": "C1 0.00 0.00 2.46; H2 0.92 0.59 2.34; H3 0.16 -0.74 3.26; H4 -0.83 0.67 2.75; Si5 -0.40 -0.87 0.84; Pt(s) -0.71 0.39 -1.23; Pt(s) 1.26 -1.74 -0.66; Si(s) -2.65 -0.93 0.01"}, "run_times": ["a search for a fragment's poses with the learned potential PET-MAD (101 atoms): 146 s on 16 vCPUs (AMD EPYC).", "relaxations with a learned potential, and not DFT (101 atoms): 10 s on one shared H100.", "rev-vdW-DF2 relaxation of a slab, 6 runs (96 to 101 atoms): 43 to 436 s each on 16 vCPUs (AMD EPYC, Intel Xeon).", "rev-vdW-DF2 single point on a slab, with a search for lower electronic states, 3 runs (96 to 101 atoms): 25 to 560 s each on 16 vCPUs (AMD EPYC, Intel Xeon).", "r²SCAN+rVV10 single point on a slab, with a search for lower electronic states, 2 runs (96 to 101 atoms): 137 to 234 s each on 16 vCPUs (AMD EPYC, Intel Xeon).", "optB88-vdW single point on a slab, with a search for lower electronic states, 2 runs (96 to 101 atoms): 42 to 56 s each on 16 vCPUs (AMD EPYC).", "RPBE single point on a slab, with a search for lower electronic states, 2 runs (96 to 101 atoms): 25 to 40 s each on 16 vCPUs (AMD EPYC).", "rev-vdW-DF2 force constants of an adsorbate by finite differences in the DFT code (101 atoms): 2,193 s on 16 vCPUs (Intel Xeon)."]}